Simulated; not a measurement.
{"formula": "KFe2(PO4)2", "space_group": "P2_1/c", "property": "magnetic ground state among collinear orders", "method": {"name": "r²SCAN+U (U = 2.5 eV on Fe)", "program": "dft", "known_error": "On oxides and halides with a U in our tests, it told rightly whether a magnet has a net moment or is an antiferromagnet in 158 of 184, missed measured ordered moments by 0.3 μB on average, and gave an order to 10 of 11 that really have none. Its competing phases and elements may have used any of our builds. Put on one zero, their energies agreed within 0.13 meV per atom in nine of ten, but about one magnetic run in fifty ended in another state."}, "notes": ["The moments are spins alone, and a site's is that within a sphere whose radius is about 0.4 of its atom's shortest bond.", "A label such as Fe1 counts that element's sites, in the structure's order.", "In our tests on oxides, the gap in r²SCAN with a U missed measured ones by 0.5 eV on average, and was about as often too wide as too narrow."], "caution": "Some of these results are doubtful; see the notes after them.", "values": {"magnetic_order": "antiferromagnetic", "kind_of_order_is_decided_in_this_method": true, "net_moment_μB_per_formula_unit": 0.0, "site_moments_μB": {"Fe1": [4.05, -4.05], "Fe2": [3.33, -3.33], "O1": [0.07, -0.07], "O2": [0.07, -0.07], "O3": [0.07, -0.07], "O4": [0.06, -0.06], "O5": [0.06, -0.06], "O6": [0.04, -0.04], "O8": [0.06, -0.06]}, "list_of_orders": [{"order": "the ground state's order (spins opposed in none of the Fe2–Fe2 pairs at 2.97 Å, none of the Fe1–Fe2 pairs at 3.63 Å, all at 3.72 Å and all of the Fe1–Fe1 pairs at 5.26 Å)", "energy_meV_per_magnetic_atom": -19.4}, {"order": "spins opposed in none of the Fe2–Fe2 pairs at 2.97 Å, all of the Fe1–Fe2 pairs at 3.63 Å, all at 3.72 Å and none of the Fe1–Fe1 pairs at 5.26 Å", "energy_meV_per_magnetic_atom": -16.4}, {"order": "spins opposed in half of the Fe2–Fe2 pairs at 2.97 Å, 1/4 of the Fe1–Fe2 pairs at 3.63 Å, 3/4 at 3.72 Å and all of the Fe1–Fe1 pairs at 5.26 Å", "energy_meV_per_magnetic_atom": -15.6}, {"order": "spins opposed in all of the Fe2–Fe2 pairs at 2.97 Å, none of the Fe1–Fe2 pairs at 3.63 Å, all at 3.72 Å and none of the Fe1–Fe1 pairs at 5.26 Å", "energy_meV_per_magnetic_atom": -14.6}, {"order": "parallel spins", "energy_meV_per_magnetic_atom": 0}]}, "structure": {"cell": {"a": 7.836, "b": 10.127, "c": 9.156, "beta": 115.32}, "sites": [["K", "4e", 0.1414, 0.1419, 0.0753], ["Fe", "4e", 0.2304, 0.6217, 0.2424], ["Fe", "4e", 0.4304, 0.1196, 0.5523], ["P", "4e", 0.1154, 0.5946, 0.8497], ["P", "4e", 0.4878, 0.161, 0.8642], ["O", "4e", 0.0305, 0.507, 0.2553], ["O", "4e", 0.0914, 0.7179, 0.7464], ["O", "4e", 0.0951, 0.6284, 0.0042], ["O", "4e", 0.3142, 0.5341, 0.8935], ["O", "4e", 0.347, 0.6108, 0.4856], ["O", "4e", 0.3389, 0.2318, 0.9024], ["O", "4e", 0.3899, 0.045, 0.7433], ["O", "4e", 0.4491, 0.745, 0.2385]], "relaxed_in": "r²SCAN+U (U = 2.5 eV on Fe)", "starting_structure": "a calculated one from the Materials Project"}, "ground_state": {"method": "r²SCAN+U", "program": "dft", "energy_above_hull_meV_per_atom": 0}, "notes_on_the_results": {"notes": ["By their coarse meshes of k-points, the list's energies can be several meV off.", "Spins are parallel out to 3.63 Å, and opposed in all of the Fe1–Fe2 pairs at 3.71 Å and in all at 4.53 Å.", "This is the lowest state found from 55 collinear starts. The list's distances and energies, per Fe, are from rougher runs with fewer k-points, on the structure relaxed from parallel spins. With the two compared states relaxed and with the full k-points, this state lies 19.7 meV per Fe below parallel spins. The list leaves out further states, from −15.3 up.", "The electrons with a U may settle in several states, and this is the lowest that a search found in this cell."]}}